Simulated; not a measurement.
{"property": "core-level binding energies and their shifts (XPS)", "surface": "amorphous SiO₂ with 2.1 OSiMe₃ and 2.1 OH per nm²", "species": "BCl3 (boron trichloride), after a reaction on the surface. It is split into CH3BCl2 (with CH3 from the slab, with no bond to the surface) and Cl (bonded to the surface's Si). Within the adsorbate 1 B–Cl bond opened. Within the slab 1 Si–C bond opened.", "structure_from": "r²SCAN+rVV10 in our DFT code relaxed it, after a search with a learned potential. That search was for the whole adsorbate and met this product on the way, so other products may lie lower, and the barrier to it wasn't calculated. In that functional it lies at -0.95 eV from the clean slab and the free adsorbate.", "series": ["Core levels of the products of the adsorption of BCl3 on amorphous SiO₂, changing how the surface is ended"], "slab": "The slab was cut from a glass that the learned potential PET-MAD-S 1.6 quenched from the melt, and that r²SCAN+rVV10 relaxed to zero stress. Its lower part is held, and the cut bonds there are capped with H or OH. That potential chose which silanols to condense, and annealed the top, and r²SCAN+rVV10 then chose among several forms. SiMe₃ took the place of H in half of the silanols. Here its cell has 60 O, 32 Si, 36 H, 9 C, B and 3 Cl in all, on 1.45 nm², which makes 0.69 of the added species per nm². This is one patch of 1.5 nm² of one glass, whose sites differ from each other and from other patches'. It has strained small rings, and hollows about 5 Å deep. The clean face is metastable, as a rearranged form of a slab of 137 atoms lies about 0.1 eV lower in r²SCAN+rVV10.", "definition": "A binding energy is the energy that takes one electron out of that atom's core shell, with the other electrons relaxed and the nuclei held, as in the main line of an X-ray photoelectron spectrum (XPS). It counts from the clean face's vacuum level, with the substrate's own lines held where they are on the clean face, as spectra are aligned in practice. A measured spectrum counts from the sample's Fermi level, and so lies several eV lower, so it's the distances between the lines here, the substrate's included, that compare with one. A shift is this line less the other, so that a positive one is a higher binding energy. Its initial-state part is the change in the depth of the shell's Kohn–Sham level without a hole, and its final-state part is the rest, which is negative where the hole is better screened. Satellites, multiplets and vibrations are left out.", "method": "Plane-wave PAW DFT in VASP 6.6.1, in r²SCAN, HSE06 and PBEsol, all on that one structure, with a cutoff of 450 eV, real-space projectors, Gaussian smearing of 0.05 eV, the Γ point, and the Coulomb kernel cut off across the vacuum. The PAW files are O, Si_GW, H, C, B and Cl_GW. Each energy is the difference of two self-consistent total energies, with and without the hole (ΔSCF). The hole is spherical and has no spin, and the rest of the core is frozen. The runs have no spin. The electron leaves the slab. Our own classical correction turns the thin slab, with a hole in every cell, into a thick solid with one hole. It treats the hole as a charge in a layered dielectric (after Komsa and Pasquarello, Phys. Rev. Lett. 110, 095505, 2013), whose permittivity is the slab's own answer to a field in r²SCAN. With a hole the bands' fillings are held, with few or no empty bands, so VASP's warnings of too few bands and of their order are expected. The energy is minimised until a step gains under 3 meV, or for at most 16 steps (twice, if those still gain over 30), in PBEsol from the ground state's orbitals, and then in each other functional from the last one's. That aims at the state which grows out of the ground state, though where the hole pulls an empty level down, electrons can drift into it. Charges are Bader's, from critic2, and count the hole's own. They're only a rough guide to a shift, since a hole makes its atom's basin swell, and the border between two atoms of one element moves easily. So a species' gain of Bader electrons overstates what the hole draws from the slab, most of all where its atom is bonded to the surface. A bond here is a distance within about 0.4 Å of the sum of two covalent radii.", "scale": "The calculation gives only differences, so each functional is made to match one measured line of each element, which no shift depends on: B 1s at 199.98 eV in BCl3 gas (as given by Beach, 1985); Cl 2p3/2 at 207.39 eV in HCl gas (as given by Beach, 1985); Si 2p3/2 at 107.1 eV in SiH4 gas (our estimate from the 107.3 eV that Ozaki et al., 2016 give for Si 2p, which we take for the doublet's centre); C 1s at 290.84 eV in CH4 gas (as given by Wang and Chong, 2025); O 1s at 539.9 eV in H2O gas (as given by Ozaki et al., 2016).", "known_errors": "Our lab check was on OH, water and small molecules on oxides, half of them on TiO₂. r²SCAN missed 14 measured shifts between two lines of one element in one sample by 0.30 eV on average, or 11% of their mean size (HSE06 by 0.31 eV and PBEsol by 0.29 eV), and by 1.1 at most, and had the right sign in 14 of the 14 of 0.2 eV or more. It missed 4 distances between lines of unlike elements by 0.34 eV on average, or 0.16% (HSE06 by 0.26 eV and PBEsol by 0.53 eV), and by 0.5 at most. That met our own marks. It had no case like this one, with such a species on this sort of substrate, so these values' errors may be larger. On the molecules by which we chose the PAW files, r²SCAN's shifts differed on average from those of all-electron PySCF, whose whole core relaxes, by 0.10 eV for B (3%; 5 molecules; 0.12 eV in the final-state part alone), 0.09 eV for Cl (3%; 7 molecules; 0.03 eV in the final-state part alone), 0.18 eV for Si (7%; 6 molecules; 0.11 eV in the final-state part alone), 0.05 eV for C (1%; 10 molecules; 0.03 eV in the final-state part alone) and 0.03 eV for O (2%; 8 molecules; 0.05 eV in the final-state part alone). In tests on a few insulators and semiconductors, a line moved by 0.03 eV on average and 0.16 at most with the holes twice as far apart, at the same coverage (21 holes, in PBEsol); by 0.03 eV on average and 0.10 at most with a thicker slab (9 holes, in PBEsol); by 0.01 eV on average and 0.08 at most with a finer k-mesh (15 holes, in PBEsol); by 0.03 eV on average and 0.13 at most with a cutoff of 600 eV and exact projectors (9 holes, in r²SCAN). Between our thin slabs of one compound, the distance of the substrate's own lines from each other varies by up to about 0.4 eV (0.7 in SrTiO₃). No shift of a surface species from a free molecule was checked against measurements, and such a one also has the error of the face's vacuum level. The lines are for this coverage, and include the field of the species in the other cells. In three PBEsol tests outside metals, a quarter of the coverage moved a line by 0.14 to 0.37 eV, or 14 to 27% of the species' change to the vacuum level. A line also depends on its structure: bonds 0.02 Å shorter moved one molecule's Hf 4f by 0.22 eV.", "substrate": {"about": "Its own lines are of a hole on one atom near the clean slab's middle, which is only 7 Å under its outermost atoms, moved by their initial-state shifts to the mean of that element's atoms there.", "binding_energy_eV": {"Si 2p3/2": {"r²SCAN": 108.38, "HSE06": 108.42, "PBEsol": 108.13}, "O 1s": {"r²SCAN": 537.58, "HSE06": 537.54, "PBEsol": 537.54}}, "standard_deviation_of_those_atoms'_levels_in_r²SCAN_eV": {"Si": 0.18, "O": 0.16}, "electronic_permittivity_in_the_slab's_middle_in_r²SCAN": 2.3, "change_of_the_vacuum_level_from_the_clean_face's_in_r²SCAN_eV": 0.23}, "lines": [{"line": "B 1s", "atom": "B1", "which_is": "B in BCl2, bonded to 2 Cl, and to C of the surface", "atoms_like_it_with_itself": 1, "bond_lengths_ang": {"Cl": [1.76, 1.76], "surface C": [1.55]}, "height_over_the_clean_face's_outermost_heavy_atom_ang": -0.3, "binding_energy_eV": {"r²SCAN": 197.49, "HSE06": 197.47, "PBEsol": 197.5}, "shifts": [{"from": "free BCl3's B bonded to 3 Cl", "eV": {"r²SCAN": -2.49, "HSE06": -2.51, "PBEsol": -2.48}, "initial-state_part_in_r²SCAN_eV": -1.92, "final-state_part_in_r²SCAN_eV": -0.57}], "in_r²SCAN": {"bader_charge_without_and_with_the_hole_e": [2.04, 0.46], "species'_gain_of_bader_electrons_with_the_hole": 1.06, "correction_for_the_hole's_images_already_included_eV": 2.52}}, {"line": "Cl 2p3/2", "atom": "Cl2", "which_is": "Cl, bonded to Si of the surface", "atoms_like_it_with_itself": 1, "bond_lengths_ang": {"surface Si": [2.08]}, "height_over_the_clean_face's_outermost_heavy_atom_ang": 0.0, "binding_energy_eV": {"r²SCAN": 204.58, "HSE06": 204.55, "PBEsol": 204.52}, "shifts": [{"from": "free BCl3's Cl bonded to B", "eV": {"r²SCAN": -2.29, "HSE06": -2.34, "PBEsol": -2.35}, "initial-state_part_in_r²SCAN_eV": -1.34, "final-state_part_in_r²SCAN_eV": -0.95}], "in_r²SCAN": {"bader_charge_without_and_with_the_hole_e": [-0.78, 0.01], "species'_gain_of_bader_electrons_with_the_hole": 0.2, "correction_for_the_hole's_images_already_included_eV": 2.51}}, {"line": "Cl 2p3/2", "atom": "Cl3", "which_is": "Cl in BCl2, bonded to B", "atoms_like_it_with_itself": 2, "bond_lengths_ang": {"B": [1.76]}, "height_over_the_clean_face's_outermost_heavy_atom_ang": -1.8, "binding_energy_eV": {"r²SCAN": 205.09, "HSE06": 205.08, "PBEsol": 205.04}, "shifts": [{"from": "free BCl3's Cl bonded to B", "eV": {"r²SCAN": -1.79, "HSE06": -1.81, "PBEsol": -1.83}, "initial-state_part_in_r²SCAN_eV": -0.81, "final-state_part_in_r²SCAN_eV": -0.98}], "in_r²SCAN": {"bader_charge_without_and_with_the_hole_e": [-0.71, 0.04], "species'_gain_of_bader_electrons_with_the_hole": 0.19, "correction_for_the_hole's_images_already_included_eV": 2.46}}, {"line": "Si 2p3/2", "atom": "Si4", "which_is": "surface Si bonded to O and 2 C, and to Cl of the species", "atoms_like_it_with_itself": 1, "bond_lengths_ang": {"O": [1.64], "C": [1.84, 1.85], "species Cl": [2.08]}, "height_over_the_clean_face's_outermost_heavy_atom_ang": -1.1, "binding_energy_eV": {"r²SCAN": 106.81, "HSE06": 106.84, "PBEsol": 106.67}, "shifts": [{"from": "the substrate's own line", "eV": {"r²SCAN": -1.57, "HSE06": -1.58, "PBEsol": -1.45}, "initial-state_part_in_r²SCAN_eV": -1.24, "final-state_part_in_r²SCAN_eV": -0.33}], "in_r²SCAN": {"bader_charge_without_and_with_the_hole_e": [2.93, 2.31], "correction_for_the_hole's_images_already_included_eV": 2.46}}, {"line": "C 1s", "atom": "C5", "which_is": "surface C bonded to 3 H, and to B of the species", "atoms_like_it_with_itself": 1, "bond_lengths_ang": {"H": [1.09, 1.09, 1.09], "species B": [1.55]}, "height_over_the_clean_face's_outermost_heavy_atom_ang": -0.3, "binding_energy_eV": {"r²SCAN": 289.39, "HSE06": 289.4, "PBEsol": 289.35}, "in_r²SCAN": {"bader_charge_without_and_with_the_hole_e": [-0.7, -1.44], "correction_for_the_hole's_images_already_included_eV": 2.52}}], "agreement_of_the_functionals": {"shifts_whose_sign_they_agree_on": 4, "shifts_whose_sign_they_disagree_on": 0, "their_mean_span": "0.06 eV, or 3% of the shifts' mean size"}, "clean_face's_top_atoms'_binding_energies_in_r²SCAN_eV": ["C bonded to 3 H and Si, 0.3 Å deep: 289.12", "Si bonded to O and 3 C, 1.4 Å deep: 105.89", "Si bonded to 4 O, 3.9 Å deep: 107.62", "Si bonded to 4 O, 4.1 Å deep: 108.18"], "structure": {"about": "In Å, with z along the outward normal. The atoms with lines are numbered, and the rest of the species and the slab's nearest atoms follow.", "cell_ang": [[12.048, 0.0, 0.0], [-0.184, 12.041, 0.0], [0.0, 0.0, 24.0]], "atoms": ["B1 0.00 0.00 0.00", "Cl2 -3.27 -0.81 0.27", "Cl3 0.36 -0.77 -1.54", "Si4 -3.51 -2.59 -0.79", "C5 -0.48 1.47 0.03", "Cl 0.26 -0.94 1.46", "H -0.68 1.84 1.03", "H 0.25 2.11 -0.46", "H -1.40 1.56 -0.57", "O -3.56 -2.22 -2.38", "C -5.09 -3.32 -0.20", "C -2.00 -3.62 -0.51", "H -2.04 -4.49 -1.17", "H -5.90 -2.60 -0.30", "H -5.01 -3.61 0.85", "H -1.11 -3.04 -0.75", "H -5.36 -4.21 -0.79", "H -1.92 -3.96 0.52", "H 2.15 -2.66 0.25", "H -1.30 4.21 -0.13", "Si -3.80 -1.00 -3.41", "H 0.44 -3.72 -2.37", "H -1.29 3.86 -1.86", "H -4.04 2.23 -0.30", "H 1.77 -3.14 -3.38", "H 3.36 -2.10 -0.90", "H -3.63 -5.67 0.53", "O -2.87 0.26 -2.90", "O -1.04 -0.37 -4.60", "C -1.70 4.53 -1.10"]}, "run_times": ["the ground state of a slab in VASP, in PBEsol and then r²SCAN and then HSE06, with its answer to a field (141 atoms): 925 s on 16 vCPUs (Intel Xeon).", "a core hole of a slab in VASP, in PBEsol and then r²SCAN and then HSE06, 5 runs (141 atoms): 593 to 750 s each on 16 vCPUs (AMD EPYC, Intel Xeon)."]}